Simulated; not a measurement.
{"formula": "Sn5W8O22", "space_group": "P6_3/m", "property": "point defect", "of": {"defect": "N on O's site", "site": ["O", "12i", 0.1336, 0.72, 0.0029]}, "method": {"name": "HSE06 supercell at one k-point, with the atoms held where r²SCAN left them after a search in PBEsol, and corrected for its size", "program": "VASP 6.6.1, with our DFT code for the band gap and the permittivities, and pydefect 0.10.1 for the correction"}, "notes": ["Only the nearest neighbours are listed, so longer bonds may be left out.", "The remaining notes are on the crystal's structure and ground state.", "The gap in r²SCAN is typically 20 to 30% too narrow, by our tests."], "caution": "Some of these results are doubtful; see the notes after them.", "values": {"host_band_gap_eV": 2.36, "stable_charges": null, "transition_levels": [{"charges": "+3/-1", "above_valence_band_eV": null, "below_conduction_band_eV": null}]}, "structure": {"cell": {"a": 7.735, "c": 18.634}, "sites": [["Sn", "4f", "1/3", "2/3", 0.0681], ["Sn", "6h", 0.1153, 0.3109, 0.25], ["W", "4f", "1/3", "2/3", 0.6702], ["W", "12i", 0.0561, 0.2225, 0.5599], ["O", "2a", 0, 0, 0.25], ["O", "6h", 0.4656, 0.1657, 0.25], ["O", "12i", 0.0563, 0.2334, 0.1224], ["O", "12i", 0.1219, 0.465, 0.6246], ["O", "12i", 0.1336, 0.72, 0.0029]], "relaxed_in": "r²SCAN", "starting_structure": "a calculated one from the Open Quantum Materials Database"}, "ground_state": {"method": "r²SCAN", "program": "our DFT code", "energy_above_hull_meV_per_atom": 6, "magnetic_order": "none"}, "notes_on_the_results": {"notes": ["Charges from +3 to −1 were calculated, in a supercell of 210 atoms whose images lie 13.4 Å apart. There, at one mean-value k-point, away from Γ, VASP relaxed 17 defect structures with PBEsol, and then, with r²SCAN, the best at each charge that the defect held. A relaxation stops, often at its first step in the second functional, once it is predicted to gain under 4 meV more in the first or 8 meV in the second, and that gain is counted. One that runs out of steps may have up to 50 meV left. The size correction (after Kumagai and Oba) uses a static permittivity of 16 to 25 by axis. Of three sites it is on the one that is lowest at a charge of −1, by 0.45 and 0.91 eV in PBEsol. Its other charges were started only there, and on another site its levels may differ. Of the five sites that O has, only three were calculated.", "VASP then ran HSE06 on four of the defect's structures and on the perfect cell, with the atoms held. Those are the states that were stable in r²SCAN or might become so, and the hybrid hasn't tested any other charge. The valence-band top is the perfect cell's highest level, moved by r²SCAN's step from its k-point to the true top, and the gap of 2.4 eV is HSE06's by our DFT code. These values leave out spin–orbit coupling, which narrows the ground state's gap by 0.07 eV.", "As the Fermi level rises through the gap, the defect's charge seems to go from +3 to −1. (+3/−1) isn't settled: at a charge of 0, the search for a trapped hole found only one that has at most a quarter of its orbital on any one atom, and whose depth this method can't give. Whatever that state's energy, the charges +1 and −1 cross 0.15 eV above the valence-band top and 2.21 eV below the conduction-band bottom, so the acceptor level is at least that deep. The charge of +3 may not be stable at all, since the state at a charge of 0 may lie lower.", "Counting from the valence-band top, the study from r²SCAN's energies, in the same gap, has (+3/−1) unsettled at 0.32 eV.", "At a charge of −1, it has 2 W at 1.94 to 1.97 Å and 1 Sn at 2.12 Å, where O had 2 W at 2.00 to 2.03 Å and 1 Sn at 2.16 Å. At a charge of +3, it has 2 W at 1.85 to 1.97 Å, where O had 2 W at 2.00 to 2.03 Å and 1 Sn at 2.16 Å (of which 1 Sn is now 2.40 Å away).", "At a charge of +1, HSE06 leaves a force of 0.8 eV/Å, net of any in the perfect cell, on an atom of a localised state that misses being stable by 0.21 eV, so that state might gain up to some tenths of an eV by relaxing.", "These further numbers aren't settled. By HSE06's own states, at +3, +2, +1 and −1, (+3/−1) lies 0.25 eV above the valence-band top."], "on_the_method": {"known_error": "Only two deep acceptors' levels were checked, which were 0.06 and 0.13 eV deeper than measured."}}, "run_times": {"this_property": ["Our DFT code, HSE06 single point with band energies (70 atoms, 9 k-points, bands at 1 k-point): 3.8 min on 32 vCPUs (AMD EPYC).", "Our DFT code, r²SCAN single point with band energies (70 atoms, 32 k-points, bands at 4 k-points): 19 s on 16 vCPUs (AMD EPYC).", "Our DFT code, r²SCAN DFPT Γ-point phonons, permittivity and Born charges with their ground state (70 atoms, 32 k-points, further k-points of its own for the field's response): 17 min on 16 vCPUs (AMD EPYC).", "pydefect, finite-size charge corrections, 48 runs: 2 to 13 s each on 4 vCPUs (AMD EPYC), summing to 4.6 min.", "Its runs, timed or not, include those on the perfect crystal, and the semilocal search for the defect's structures."]}}